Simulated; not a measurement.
{"formula": "La3Te4", "space_group": "I-43d", "property": "sound speeds, the Debye temperature, and rough estimates of the thermal conductivity", "method": {"name": "Christoffel's equation for sound, starting from the crystal as relaxed in RPBE", "program": "dft", "run_in": "RPBE", "by_quantity": ["Debye temperature, longitudinal speed of sound, transverse speed of sound: RPBE, from the elastic constants"], "in_general": "The elastic constants, from strained cells in the ground state's own method, give the speeds and the Debye temperature. Cahill's model gives the conductivity of a glass, and Slack's formula a rough one for the crystal, with no scattering calculated and the anharmonicity guessed from Poisson's ratio. In our test on 51 measured crystals, with r²SCAN's elastic constants, Slack's was typically off by a factor of 2.6, either way. The ground state's own program gives the stresses. Our own scripts fit the elastic constants to them, and apply the published formulas."}, "caution": "Some of these results are doubtful; see the notes after them.", "values": {"longitudinal_sound_speed_of_a_polycrystal_in_km/s": 3.29, "shear_sound_speed_of_a_polycrystal_in_km/s": 1.69, "Debye_mean_of_the_sound_speeds_in_km/s": 1.89, "highest_sound_speed_in_any_direction_in_km/s": 3.39, "lowest_sound_speed_in_any_direction_in_km/s": 1.61, "acoustic_impedance_of_a_polycrystal_in_MRayl": 21.6, "Debye_temperature_from_the_elastic_constants_in_K": 175, "least_lattice_thermal_conductivity_at_300_K_by_Cahill's_model_in_W/(m_K)": 0.35, "lattice_thermal_conductivity_at_300_K_by_Slack's_formula_in_W/(m_K)": null}, "structure": {"cell": {"a": 9.794}, "sites": [["La", "12a", 0.375, 0, 0.25], ["Te", "16c", 0.0752, 0.0752, 0.0752]], "relaxed_in": "RPBE", "starting_structure": "a measured one from the Crystallography Open Database"}, "notes_on_the_results": {"notes": ["Sound, from the elastic constants by the DFT code's RPBE: in a polycrystal 3.29 km/s lengthwise and 1.69 in shear, from a bulk modulus of 46.2 GPa, a shear modulus of 18.7 GPa and a density of 6.55 g/cm³. Its acoustic impedance is 21.6 MRayl.", "The three waves' speeds in km/s are 3.39, 1.61 and 1.61 along a. Over all directions they range from 1.61 to 3.39.", "Debye temperature: 175 K, from a mean speed of 1.89 km/s, which is over the single crystal's directions and weights the slowest waves most.", "Cahill's model gives 0.35 W/(m K) at 300 K for the conductivity that its lattice would have as a glass, which is roughly the least that it could have.", "In RPBE it is a metal, whose electrons carry and scatter heat, so Slack's estimate is left out.", "A strain moves atoms by up to 0.08 Å, so a constant may depend on the strain's size."]}, "run_times": {"this_calculation": ["RPBE relaxation in a fixed cell for the elastic constants, 3 runs (14 atoms, 8×8×8 k-mesh): from 10 s (1 step) to 2.5 min (7 steps) on 16 vCPUs (AMD EPYC), summing to 5.0 min.", "RPBE single point for the elastic constants (14 atoms, 8×8×8 k-mesh): 39 s on 4 vCPUs (Intel Xeon).", "Together these used 83 vCPU-minutes."]}}